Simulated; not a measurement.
{"material": "amorphous Zn₇₃Si₂₇ oxide", "nominal_atomic_percent": {"O": 55.95, "Si": 11.89, "Zn": 32.16}, "how_its_cells_were_made": "The learned potential PET-MAD-S 1.6 cooled 6 melts of about 101 atoms (starting temperature 3200 to 3700 K) at 69 to 82 K/ps, with its pressure corrected to DFT's, to 45% of their starting temperature, and then to 300 K in a few ps. VASP, in r²SCAN+rVV10 without spin, then relaxed each glass's atoms and volume at 0 K. Springs kept the hot anions from pairing. So fast a quench leaves more disorder than a real glass has, and the composition may really crystallise or unmix.", "cell": "Number 3 of 6. One cell's values scatter about the glass's.", "atoms_in_the_cell": {"O": 57, "Si": 12, "Zn": 33}, "structure": {"method": "A learned potential's quench, last relaxed in r²SCAN+rVV10 by our DFT code.", "cubic_cell_side_angstrom": 10.785, "positions_angstrom": {"O": [[7.37, 6.32, 10.56], [4.98, 8.38, 3.23], [10.73, 0.07, 6.69], [4.86, 0.61, 3.43], [9.12, 1.93, 7.8], [9.31, 9.31, 10.37], [0.52, 3.65, 7.25], [4.09, 10.32, 8.96], [8.12, 5.24, 8.18], [10.52, 8.09, 5.33], [2.44, 2.78, 10.38], [5.56, 5.5, 8.85], [3.34, 1.49, 5.3], [1.83, 10.03, 3.58], [0.22, 0.49, 9.84], [6.41, 2.02, 5.82], [4.19, 7.64, 0.8], [2.33, 1.43, 7.89], [7.68, 1.22, 10.48], [9.72, 5.76, 6.01], [8.15, 7.68, 2.65], [5.69, 5.93, 2.34], [8.09, 10.52, 6.67], [10.19, 6.39, 10.42], [2.25, 9.48, 6.69], [6.19, 2.63, 1.44], [8.71, 4.45, 1.75], [6.3, 10.17, 1.05], [3.72, 7.64, 8.85], [9.55, 7.78, 7.8], [10.29, 3.32, 9.86], [10.08, 10.44, 3.48], [3.15, 6.45, 2.98], [7.64, 3.79, 4.07], [5.21, 9.63, 6.32], [3.93, 4.69, 0.59], [2.1, 5.4, 9.76], [1.92, 4.12, 4.82], [6.25, 4.71, 5.96], [7.19, 3.74, 10.02], [4.04, 6.67, 5.94], [0.5, 9.7, 1.29], [7.33, 7.63, 5.65], [5.05, 3.29, 4.05], [10.28, 3.66, 3.71], [3.19, 2.52, 2.65], [1.25, 4.39, 1.33], [1.18, 8.93, 9.67], [3.3, 10.49, 0.95], [7.48, 10.63, 3.76], [7.02, 8.73, 8.94], [5.23, 1.92, 9.9], [0.85, 1.38, 2.16], [3.45, 3.92, 7.52], [9.19, 1.48, 5.15], [8.68, 1.85, 2.63], [1.12, 6.71, 7.31]], "Si": [[4.05, 1.93, 3.91], [2.4, 4.34, 0.21], [8.84, 3.47, 3.02], [6.57, 2.41, 10.65], [4.46, 7.03, 2.29], [0.05, 9.8, 10.53], [7.05, 5.23, 9.41], [10.44, 7.1, 6.64], [8.87, 0.7, 3.78], [0.68, 10.63, 2.6], [9.29, 0.81, 6.66], [6.39, 3.39, 5.05]], "Zn": [[7.93, 8.73, 7.23], [1.32, 3.31, 2.99], [8.87, 7.87, 4.33], [2.49, 1.45, 1.06], [4.88, 0.1, 10.62], [6.44, 0.92, 2.31], [3.67, 0.05, 6.82], [8.78, 7.48, 9.73], [4.99, 4.07, 2.09], [3.79, 2.47, 8.8], [5.39, 7.97, 5.23], [10.23, 4.71, 0.48], [6.8, 8.95, 2.45], [1.27, 10.49, 8.1], [2.88, 7.75, 7.11], [4.31, 6.28, 10.14], [3.67, 9.89, 2.8], [3.02, 5.63, 4.63], [9.5, 3.89, 8.13], [0.9, 9.71, 5.32], [0.04, 4.28, 5.42], [9.35, 1.64, 9.78], [3.16, 8.99, 10.29], [0.93, 6.99, 9.58], [4.79, 5.23, 7.1], [1.83, 4.94, 7.88], [7.58, 6.08, 1.72], [7.5, 10.03, 10.28], [2.3, 2.77, 6.3], [6.46, 0.14, 5.62], [7.75, 5.85, 6.34], [0.98, 2.38, 9.0], [5.23, 8.88, 8.32]]}}, "density": {"method": "The volume that VASP's r²SCAN+rVV10 gave after the learned potential's quench.", "known_error": "It was 4% from the measured density (root mean square) in 45 oxide glasses and dense films.", "g_per_cm3": 4.51}, "thermal_conductivity": {"method": "Calculated by the harmonic theory of Allen and Feldman, in r²SCAN+rVV10 without spin, by our plane-wave PAW DFT code. That relaxed the cell's atoms again at its volume, to 0.003 eV/Å, and found its force constants by perturbation theory, at 500 eV and Γ. They were interpolated to 4×4×4 wavevectors, with the long-ranged forces of the Born charges. A mode's diffusivity sums its couplings to the others by the heat flux, and we gave that sum's delta function a Gaussian's standard deviation of 1.1 meV, which is four spacings of the lower half of the modes. The modes have Bose–Einstein statistics, and the structure is frozen at every temperature. Anharmonicity, the long free paths of sound waves, any electrons' heat and a film's interfaces are left out.", "known_error": "It usually reads low, and it failed its check on films. For about 55 bulk oxide glasses at room temperature, it gave a median 0.8 of the measured value, and 0.65 to 1.1 for eight in ten. About a quarter of those were measured as diffusivities, which we multiplied by our own heat capacities. For 19 oxide and nitride films the median was 0.8 too, but that range was 0.5 to 1.6, and it predicted the changes between one laboratory's films no better than assuming none. In–Zn and In–Ga–Zn oxides read 0.45 to 0.75, and no oxide of Hf or Zr could be checked. Other temperatures are nearly unchecked, and the cold values can be much lower still, as Si₃N₄'s was at 100 K.", "at_300_k_w_per_m_k": 0.69, "along_x_y_and_z_at_300_k_w_per_m_k": [0.728, 0.68, 0.663], "by_temperature_w_per_m_k": {"100 K": 0.423, "150 K": 0.536, "200 K": 0.608, "250 K": 0.657, "300 K": 0.69, "400 K": 0.733, "500 K": 0.758, "600 K": 0.773}}, "dielectric_response": {"method": "Perturbation theory in r²SCAN+rVV10 by our DFT code, on a shifted 2×2×2 mesh, with the ions' part from the harmonic modes at Γ. One soft mode can dominate that part in a cell.", "known_error": "These weren't themselves checked against measurements. In 356 oxide cells both constants were a median 2% above those of a method in VASP, whose static constant erred by about 25% against measured oxides. That one was 1.6 to 1.8 times too high for five of nine films with much La or Zr, and only 0.4 to 0.6 of the four highest measured constants, those of Nb₂O₅, SrTa₂O₆, LaLuO₃ and a bismuth borate.", "electronic_dielectric_constant": 3.31, "static_dielectric_constant": 9.31, "mean_born_charges_e": {"O": -1.88, "Si": 3.21, "Zn": 2.08}}, "run_times": ["r²SCAN+rVV10 relaxation, perturbation theory with a field and Allen–Feldman sums in our DFT code (102 atoms): 596 s on 16 vCPUs (Intel Xeon)."]}